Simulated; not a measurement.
{"formula": "Y2Pt4ZnSi3", "space_group": "P-4m2", "property": "Bader charges", "method": {"name": "r²SCAN, with Bader's analysis of the density", "program": "our DFT code", "known_error": "In our tests on over 100 crystals, our DFT code's and VASP's mean charges of an element differed by 0.01 e in the median, and by about 0.3 e at most, in perchlorates, where our DFT code's match a calculation with all the electrons."}, "notes": ["Sites are numbered by element in the order of the structure's list, and are given only where an element's atoms differ by 0.05 e or more.", "A Bader charge is not an oxidation state: in a salt it's usually smaller, and in an alloy it also counts how the atoms share the space.", "Our own script averages the atoms' charges, and gives any maximum of the density on a bond between two like atoms of a non-metal or metalloid to those atoms.", "Electrons between the atoms, as in an electride, count as an atom's unless the density has a maximum there.", "The values leave out spin–orbit coupling."], "structure": {"cell": {"a": 4.162, "c": 10.019}, "sites": [["Y", "2g", 0, 0.5, 0.2534], ["Pt", "1a", 0, 0, 0], ["Pt", "1b", 0.5, 0.5, 0], ["Pt", "2g", 0, 0.5, 0.6363], ["Zn", "1c", 0.5, 0.5, 0.5], ["Si", "1d", 0, 0, 0.5], ["Si", "2g", 0, 0.5, 0.8688]], "relaxed_in": "r²SCAN", "starting_structure": "a calculated one from the Alexandria database"}, "values": {"mean_charges_e": {"Y": 1.84, "Pt": -1.67, "Zn": 0.37, "Si": 0.87}, "charges_of_unlike_sites_e": {"Pt1": -1.35, "Pt2": -1.37, "Pt3": -1.97, "Si1": 0.53, "Si2": 1.04}, "mean_basin_volumes_Å3": {"Y": 14.9, "Pt": 23.8, "Zn": 12.3, "Si": 12.1}}, "ground_state": {"method": "r²SCAN", "program": "our DFT code", "energy_above_hull_meV_per_atom": 0, "magnetic_order": "none"}, "run_times": {"this_property": ["Our DFT code, r²SCAN single point with Bader charges (10 atoms, 486 k-points): 41 s on 4 vCPUs (AMD EPYC)."]}}